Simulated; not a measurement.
{"formula": "Ru2HfSi", "space_group": "Fm-3m", "property": "point defect", "of": {"defect": "C on Si's site"}, "method": {"name": "HSE06 supercell at one k-point, with the atoms held where r²SCAN left them after a search in PBEsol, and corrected for its size", "program": "VASP 6.6.1, with our DFT code for the band gap and the permittivities, our DFT code for the step to the valence-band top, and pydefect 0.10.1 for the correction", "known_error": "This sort of defect wasn't checked systematically, but donors' levels deeper than 0.1 eV were 0.3 eV from measured ones on average, and anion vacancies' 0.5 eV. Any check of this hybrid's levels against measurement, here or in the notes, used r²SCAN's step from the supercell's highest filled level to the valence-band top. None was repeated with the hybrid's own step, which is used here. That step is calculated in our DFT code, and is taken to be the same in VASP."}, "notes": ["An electron that might trap itself beside it wasn't sought. Only the nearest neighbours are listed, so longer bonds may be left out.", "The remaining notes are on the crystal's structure and ground state.", "In an intermetallic compound, boride, carbide or silicide of a transition metal, the gap in r²SCAN can be too wide as well as too narrow."], "caution": "Some of these results are doubtful; see the notes after them.", "structure": {"cell": {"a": 6.146}, "sites": [["Ru", "8c", 0.25, 0.25, 0.25], ["Hf", "4a", 0, 0, 0], ["Si", "4b", 0.5, 0.5, 0.5]], "relaxed_in": "r²SCAN", "starting_structure": "a calculated one from the Open Quantum Materials Database"}, "values": {"host_band_gap_eV": 0.84, "stable_charges": null, "transition_levels": [{"charges": "0/-2", "above_valence_band_eV": null, "below_conduction_band_eV": null}, {"charges": "-2/-3", "above_valence_band_eV": 0.43, "below_conduction_band_eV": 0.41}, {"charges": "-3/-4", "above_valence_band_eV": 0.55, "below_conduction_band_eV": 0.28}]}, "ground_state": {"method": "r²SCAN", "program": "our DFT code", "energy_above_hull_meV_per_atom": 0, "magnetic_order": "none"}, "notes_on_the_results": {"notes": ["Charges from +2 to −4 were calculated, in a supercell of 52 atoms whose images lie 9.7 Å apart. There, at one mean-value k-point, away from Γ, VASP relaxed 27 defect structures with PBEsol, and then, with r²SCAN, the best at each charge that the defect held. A relaxation stops, often at its first step in the second functional, once it is predicted to gain under 4 meV more in the first or 8 meV in the second, and that gain is counted. One that runs out of steps may have up to 50 meV left. The size correction (after Kumagai and Oba) uses a static permittivity of 54. Across a direct gap of only 0.43 eV that permittivity may be too large, and so the correction too small.", "VASP then ran HSE06 on four of the defect's structures and on the perfect cell, with the atoms held. Those are the states that were stable in r²SCAN or might become so, and the hybrid hasn't tested any other charge. The valence-band top is the perfect cell's highest level, moved by HSE06's own step from its k-point to the true top, and the gap of 0.8 eV is HSE06's by our DFT code. These values leave out spin–orbit coupling, which narrows the ground state's gap by 0.04 eV. The step from the perfect cell's highest filled level to the valence-band top is 0.93 eV, by two HSE06 runs in our DFT code on r²SCAN's structures: the perfect supercell at its one k-point, and the crystal's own cell on a k-mesh. Having only one k-point shifts that level, usually downwards through the exact exchange, and counting the step from it cancels that error.", "As the Fermi level rises through the gap, the defect's charge seems to go from 0 to −2, then −3, then −4. (0/−2) isn't settled: at a charge of −1, its hole might trap itself in so polar a crystal, and no distortion that would trap it was calculated. Whatever that state's energy, the charges 0 and −2 cross 0.33 eV above the valence-band top and 0.51 eV below the conduction-band bottom. The charge of 0 may not be stable at all, since the state at a charge of −1 may lie lower. (−2/−3) lies 0.43 eV above the valence-band top and 0.41 eV below the conduction-band bottom. (−3/−4) lies 0.55 eV above the valence-band top and 0.28 eV below the conduction-band bottom. No positive state was found to be stable in the gap.", "Counting from the valence-band top, the study from r²SCAN's energies, in the same gap, has (0/−2) unsettled at 0.38 eV.", "At a charge of 0, it has 4 Ru at 2.12 to 2.18 Å and 5 Hf at 2.32 to 3.22 Å, where Si had 8 Ru at 2.66 Å and 6 Hf at 3.07 Å (of which 4 Ru are now 3.36 to 3.41 Å away and 1 Hf is now 3.96 Å away), and lies 1.0 Å off the site. At a charge of −2, it has 2 Ru at 1.86 Å and 2 Hf at 2.29 Å, where Si had 8 Ru at 2.66 Å and 6 Hf at 3.07 Å (of which 6 Ru are now 3.05 to 4.00 Å away and 4 Hf are now 3.44 to 4.16 Å away), and lies 1.5 Å off the site. At a charge of −3, with one unpaired electron and 58% of the atoms' spin on two Ru, one C and one Hf, it has 2 Ru at 1.87 Å and 2 Hf at 2.23 Å, where Si had 8 Ru at 2.66 Å and 6 Hf at 3.07 Å (of which 6 Ru are now 3.11 to 4.08 Å away and 4 Hf are now 3.49 to 4.24 Å away), and lies 1.6 Å off the site. At a charge of −4, it has 2 Ru at 1.90 Å and 2 Hf at 2.17 to 2.20 Å, where Si had 8 Ru at 2.66 Å and 6 Hf at 3.07 Å (of which 6 Ru are now 3.13 to 4.10 Å away and 4 Hf are now 3.51 to 4.27 Å away), and lies 1.6 Å off the site.", "That near the conduction-band bottom, and at so high a charge, (−3/−4) may not lie in the gap at all, given the error of the correction for the cell's size.", "The charge −3 is stable by only 0.06 eV, which is within this method's error, so it may not be stable at all."]}, "run_times": {"this_property": ["Our DFT code, r²SCAN single point (4 atoms, 6×6×6 k-mesh): 5 s on 4 vCPUs (Intel Xeon).", "Our DFT code, HSE06 single point (4 atoms, 6×6×6 k-mesh): 8 s on 16 vCPUs (Intel Xeon).", "Our DFT code, r²SCAN single point with band energies (4 atoms, 7×7×7 k-mesh, bands at 4 k-points): 5 s on 4 vCPUs (Intel Xeon).", "Our DFT code, r²SCAN DFPT Γ-point phonons, permittivity and Born charges with their ground state (4 atoms, 9×9×9 k-mesh, 14×14×14 k-mesh for the density and further k-points of its own for the field's response): 35 s on 4 vCPUs (AMD EPYC).", "pydefect, finite-size charge corrections, 30 runs: 1 to 3 s each on 4 vCPUs, summing to 61 s.", "Our DFT code, HSE06 single point of the perfect supercell for the step to the valence-band top (52 atoms, 1 k-point): 31 s on 16 vCPUs (Intel Xeon).", "Our DFT code, HSE06 single point with band edges for the step to the valence-band top (4 atoms, 392 k-points): 28 s on 16 vCPUs (Intel Xeon).", "Its runs, timed or not, include those on the perfect crystal, and the semilocal search for the defect's structures."]}}